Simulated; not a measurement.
{"formula": "Pd3CuS", "space_group": "P2_1", "property": "orbital make-up of the electronic states", "method": {"name": "r²SCAN, with Löwdin's projections of the states", "program": "our DFT code", "known_error": "In our tests on 61 crystals, our DFT code and VASP agreed within 0.05 eV on a centre and 1 point on a share nine times in ten, but another choice of orbitals often changes a share by 10 to 60% of itself, and typically moves a centre by 0.1 eV, or by 0.3 for an early metal's d and 0.7 for a metal's p."}, "notes": ["Our DFT code projects the states on free atoms' orbitals, made orthogonal by Löwdin's method, and our own script averages over energy, so counts and shares are approximate.", "A shell's centre is the mean energy of the middle 80% of its filled states, over all its element's atoms, and its marks are the means around their 10% and 90% points. Its count includes its share of the bonds, so a formally empty shell has one too.", "Energies are from the Fermi level, and states are counted down to −12 eV, or −17 for S 3p. A shell may have gaps between its marks, so its centre is a mean and needn't be a level. Weight in a distant band can pull a mark far out, and the centre too.", "Densities of states are of both spins, and are converged to about 5%, except beside narrow peaks and in dips. Those at the Fermi level are averaged over about 0.1 eV, so beside a steep edge they take in its tail.", "The rest of the states lies in shells that aren't named, such as most elements' outer s, or in no orbital, as between the atoms. Most metals' empty p shells aren't projected on, so their neighbours' counts and shares take in part of that weight."], "structure": {"cell": {"a": 5.378, "b": 4.371, "c": 6.357, "beta": 91}, "sites": [["Pd", "2a", 0.171, 0, 0.2208], ["Pd", "2a", 0.2119, 0.4944, 0.5107], ["Pd", "2a", 0.3134, 0.5073, 0.9789], ["Cu", "2a", 0.1122, 0.9896, 0.8016], ["S", "2a", 0.482, 0.1926, 0.7121]], "relaxed_in": "r²SCAN", "starting_structure": "a calculated one from the Alexandria database"}, "values": {"filled_shells": {"Pd 4d": {"electrons_per_atom": 9.3, "centre_eV": -2.82, "lower_mark_eV": -5.1, "upper_mark_eV": -1.1}, "Cu 3d": {"electrons_per_atom": 9.7, "centre_eV": -2.45, "lower_mark_eV": -4.0, "upper_mark_eV": -1.2}, "S 3p": {"electrons_per_atom": 4.4, "centre_eV": -5.63, "lower_mark_eV": -7.3, "upper_mark_eV": -1.0}}, "states_at_the_fermi_level_per_eV_per_atom": 0.51, "mean_states_per_eV_per_atom_in_ranges_from_the_fermi_level": {"−1.5 to 0 eV": 1.14, "−0.3 to 0 eV": 0.6, "0 to 0.3 eV": 0.48, "0 to 1.5 eV": 0.4}, "shares_at_the_fermi_level_percent": {"Pd 4d": 50, "S 3p": 23, "Cu 3d": 10, "the rest": 17}, "states_at_the_fermi_level_per_eV_per_atom_of_its_element": {"Pd 4d": 0.43, "Cu 3d": 0.25, "S 3p": 0.59}}, "ground_state": {"method": "r²SCAN", "program": "our DFT code", "energy_above_hull_meV_per_atom": 102, "magnetic_order": "none"}, "notes_on_the_results": {"notes": ["Within 1.5 eV of the Fermi level the density of states, per eV and atom and averaged over about 0.1 eV, is highest (2.19) at the lower end of that range. Within 1.5 eV of the Fermi level it is lowest (0.080) at the upper end of that range."]}, "run_times": {"this_property": ["Our DFT code, r²SCAN single point with density of states (10 atoms, 336 k-points, 1,980-point k-mesh for the density of states): 83 s on 16 vCPUs (AMD EPYC)."]}}